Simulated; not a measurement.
{"material": "amorphous Sb₄₃Ge₂₂Te₃₅", "family": "selector and phase-change alloys", "design": {"base": "Sb", "second": "Ge", "second_percent": 22, "third": "Te", "third_percent": 35, "fourth": null, "fourth_percent": 0}, "nominal_atomic_percent": {"Ge": 22.0, "Sb": 43.0, "Te": 35.0}, "method": "One cell of this glass, which learned potentials quenched from the melt and DFT then relaxed. One cell's values scatter about the glass's. The melts were cooled under a load, which was chosen to bring six trial glasses near their measured densities. So fast a quench leaves more disorder than a real glass has, and the composition may really crystallise or unmix. VASP then calculated the cells in r²SCAN+rVV10 at one k-point, without spin. A cell counts as relaxed if no force is over 0.15 eV/Å. A learned potential proposes how the ions follow a strain or a field, and directions in which it slides are pinned. That can leave one cell's modulus a fifth too high. The moduli are Voigt's averages, an upper bound. Neighbours are counted within 0.4 Å of the sum of their covalent radii but not across four-membered rings, and their means are over the atoms. The mean bond length averages each kind of bond's median. The formation energy is from the elements' crystals and molecules, whose runs had their own cutoff and k-meshes, with no correction. The electrons' responses are plain r²SCAN's. The spectrum is of independent electrons on a finer mesh, with the empty bands raised by HSE06's shift. Tauc's line is fitted where α is 100,000 to 400,000 per cm. The index is at 1550 nm, from that spectrum alone. The index leaves out the defects' absorption, below the Tauc gap or under 0.25 eV in r²SCAN. A nearly gapless cell's index can be a fifth from the others'.", "check_against_measurements": {"summary": "Against measurements on chalcogenide films and glasses, this method's mean error, and its root-mean-square error in a change, were: density 3% low and 4% (32 cases, and 1 with no value); Young's modulus 14% low and 20% (32 cases); index 7% high and 11% (18 cases); dielectric constant κ 4% high and 24% (8 cases, and 2 with no value); Tauc gap 22% low and 29% (27 cases). Over amorphous materials of all sorts, they were 1% high and 2% for 50 bond lengths, and 1% high and 13% for 53 coordination numbers. Between like materials the Tauc gap did no better than predicting no change. There were too few cases to judge dielectric constant κ. No formation energy or thermal conductivity was compared.", "properties": {"density": {"bar": "met", "least_change_taken_as_resolved": "10%"}, "Young's modulus": {"bar": "missed, with an error in a change of 20%, against a bar of 13% and 44% for predicting no change", "least_change_taken_as_resolved": "22%"}, "refractive index": {"bar": "missed, with an error in a change of 11%, against a bar of 3.5% and 22% for predicting no change", "least_change_taken_as_resolved": "13%"}, "mean bond length": {"bar": "missed, with an error in a change of 2.7% among films, against a bar of 2% and 22% for predicting no change", "least_change_taken_as_resolved": "4%"}, "mean coordination number": {"bar": "missed, with an error in a change of 13% (15% among films), against a bar of 10% and 69% for predicting no change", "least_change_taken_as_resolved": "17%"}}, "failed": {"Tauc gap, between like materials": "an error in a change of 29%, against a bar of 9% and 24% for predicting no change"}}, "atoms_in_the_cell": {"Ge": 22, "Sb": 44, "Te": 36}, "density_g_per_cm3": 5.835, "youngs_modulus_gpa": 29.136, "mean_coordination": 3.059, "mean_bond_length_angstrom": 2.807, "formation_energy_ev_per_atom": 0.076, "refractive_index": 5.674, "tauc_gap_ev": 0.261, "bulk_modulus_gpa": 21.386, "shear_modulus_gpa": 11.444, "hse06_gap_between_levels_at_gamma_ev": 0.639, "failures": ["It gave no response to a field. Its Born charges missed their sum rule by over 0.1 e an atom, as a stalled run's can, and it is left out."], "structure_from_the_learned_potential": {"cubic_cell_side_angstrom": 14.658, "positions_angstrom": {"Ge": [[11.21, 12.449, 2.505], [8.952, 9.754, 13.331], [1.329, 4.108, 3.008], [14.274, 2.357, 2.617], [3.92, 8.57, 9.589], [12.424, 4.511, 5.61], [7.855, 5.049, 2.39], [5.067, 10.915, 6.455], [3.75, 1.796, 11.464], [12.57, 12.594, 10.614], [13.094, 10.141, 11.798], [2.669, 10.207, 6.219], [9.795, 13.777, 4.049], [5.91, 1.91, 8.307], [1.045, 4.557, 13.807], [9.928, 13.379, 13.891], [14.069, 8.022, 12.92], [11.067, 0.919, 5.161], [12.157, 2.722, 3.868], [3.176, 12.177, 3.026], [9.253, 2.192, 6.204], [7.815, 3.588, 4.632]], "Sb": [[1.139, 0.745, 14.094], [4.631, 9.238, 0.538], [13.869, 13.168, 14.282], [14.5, 9.695, 9.216], [6.258, 2.602, 10.898], [13.086, 0.204, 6.821], [12.604, 2.315, 8.689], [11.434, 12.416, 8.058], [1.623, 0.569, 2.286], [10.244, 0.959, 9.815], [12.395, 6.918, 4.448], [7.918, 0.865, 3.161], [10.359, 5.892, 13.089], [14.643, 4.029, 7.028], [14.598, 1.634, 10.713], [10.964, 8.689, 10.96], [7.771, 0.254, 7.332], [8.883, 12.142, 5.989], [10.076, 3.237, 14.32], [13.495, 10.799, 6.728], [6.739, 8.752, 2.49], [0.635, 6.057, 11.522], [11.884, 6.688, 9.087], [0.243, 7.859, 5.436], [5.995, 6.308, 6.748], [0.433, 12.052, 2.061], [5.849, 0.225, 5.065], [14.618, 9.286, 2.349], [5.737, 12.218, 0.729], [6.068, 0.406, 0.982], [9.679, 10.257, 8.966], [0.066, 6.99, 8.351], [2.333, 2.737, 9.431], [10.406, 4.313, 7.4], [11.812, 9.015, 1.645], [6.57, 9.325, 9.456], [0.934, 11.41, 12.711], [1.303, 9.133, 14.442], [6.289, 12.589, 12.459], [11.426, 8.735, 6.547], [4.444, 6.351, 0.185], [5.186, 5.254, 11.035], [3.741, 13.791, 11.233], [6.921, 6.257, 13.246]], "Te": [[11.733, 10.832, 14.102], [0.357, 13.61, 9.964], [3.0, 7.877, 11.958], [7.262, 3.627, 0.127], [13.742, 2.898, 14.6], [1.381, 6.076, 1.323], [3.659, 0.508, 8.233], [6.314, 9.176, 12.574], [5.352, 6.136, 2.909], [13.38, 13.05, 3.999], [3.439, 3.274, 13.62], [8.819, 6.015, 5.597], [7.683, 0.346, 13.286], [12.405, 4.757, 11.236], [5.458, 3.326, 6.091], [10.765, 4.272, 2.299], [5.785, 12.123, 8.688], [11.744, 0.087, 12.098], [2.271, 12.744, 5.502], [8.818, 7.416, 1.035], [3.481, 2.653, 2.789], [3.034, 13.071, 13.956], [3.259, 6.709, 7.949], [9.281, 3.345, 10.88], [9.062, 11.856, 11.338], [10.044, 10.025, 4.44], [8.428, 11.326, 0.986], [7.273, 6.24, 9.32], [6.937, 9.05, 6.538], [6.283, 12.091, 4.407], [0.626, 1.646, 5.64], [2.495, 10.753, 8.996], [1.892, 5.504, 5.161], [11.251, 0.156, 1.136], [12.621, 6.695, 0.055], [3.41, 9.473, 3.253]]}}, "structure_relaxed_by_dft": {"cubic_cell_side_angstrom": 14.868, "positions_angstrom": {"Ge": [[11.273, 12.783, 2.483], [9.174, 9.932, 13.507], [1.295, 4.205, 3.07], [14.384, 2.494, 2.676], [3.97, 8.809, 9.659], [12.567, 4.568, 5.746], [8.099, 5.285, 2.379], [5.289, 11.073, 6.586], [3.717, 1.784, 11.656], [12.535, 12.669, 10.899], [13.243, 10.126, 12.106], [2.912, 10.23, 6.167], [9.908, 14.067, 4.127], [5.829, 1.915, 8.309], [1.176, 4.522, 14.119], [9.888, 13.691, 14.035], [14.384, 8.116, 13.247], [11.068, 1.088, 5.206], [12.268, 2.845, 3.944], [3.66, 12.344, 3.151], [9.232, 2.356, 6.26], [7.799, 3.641, 4.596]], "Sb": [[0.99, 0.667, 14.532], [4.795, 9.436, 0.352], [13.893, 13.299, 14.692], [14.681, 9.913, 9.29], [6.207, 2.526, 10.915], [12.951, 0.193, 6.945], [12.694, 2.333, 8.872], [11.549, 12.386, 8.164], [1.395, 0.565, 2.547], [10.379, 1.191, 10.23], [12.771, 7.006, 4.603], [8.016, 0.925, 3.184], [10.772, 5.791, 13.085], [14.757, 3.988, 7.196], [14.745, 1.428, 10.801], [11.184, 8.639, 11.161], [7.838, 0.335, 7.411], [9.286, 12.392, 6.164], [10.369, 3.274, 14.59], [13.56, 10.868, 6.736], [6.834, 8.804, 2.359], [0.87, 6.186, 11.881], [12.175, 6.776, 9.225], [0.39, 7.804, 5.78], [6.046, 6.474, 6.703], [0.425, 12.248, 2.178], [5.985, 0.185, 5.125], [14.8, 9.48, 2.474], [5.8, 12.438, 0.657], [6.065, 0.432, 1.097], [9.789, 10.28, 9.283], [0.158, 7.153, 8.655], [2.252, 2.619, 9.571], [10.473, 4.427, 7.467], [12.039, 8.993, 1.754], [6.708, 9.427, 9.537], [0.814, 11.67, 13.088], [1.329, 9.374, 14.8], [6.311, 12.846, 12.652], [11.514, 8.785, 6.538], [4.573, 6.568, 14.628], [5.336, 5.27, 10.998], [3.774, 13.91, 11.599], [7.127, 6.287, 13.24]], "Te": [[11.963, 10.837, 14.432], [0.178, 13.693, 9.907], [2.97, 8.374, 12.032], [7.556, 3.756, 0.196], [13.919, 3.014, 0.051], [1.632, 6.103, 1.347], [3.561, 0.504, 8.259], [6.612, 9.254, 12.626], [5.469, 6.232, 2.513], [13.472, 13.49, 3.912], [3.451, 3.083, 13.967], [8.981, 6.094, 5.617], [7.631, 0.388, 13.549], [12.935, 4.887, 11.424], [5.481, 3.423, 6.114], [11.001, 4.457, 2.319], [6.032, 12.231, 8.885], [12.008, 0.116, 12.309], [2.213, 12.694, 5.419], [8.931, 7.577, 0.771], [3.351, 2.608, 2.908], [2.952, 13.327, 14.264], [3.426, 6.76, 8.167], [9.39, 3.523, 11.385], [9.548, 12.084, 11.491], [10.358, 10.348, 4.426], [8.57, 11.645, 0.776], [7.37, 6.156, 9.213], [7.159, 9.191, 6.587], [6.317, 12.291, 4.42], [0.416, 1.529, 5.895], [2.485, 10.916, 8.85], [1.879, 5.373, 5.373], [10.99, 0.301, 1.12], [12.869, 6.775, 0.109], [3.652, 9.625, 3.139]]}}, "run_times": ["melt and quench on a learned NEP in LAMMPS, and an anneal on PET-MAD-S 1.6, 6 runs (98 to 102 atoms): 697 to 1,164 s each on 4 vCPUs (AMD EPYC, Intel Xeon).", "r²SCAN+rVV10 relaxation in VASP, 6 runs (98 to 102 atoms): 781 to 3,460 s each on 16 vCPUs (AMD EPYC, Intel Xeon).", "r²SCAN response to a field in VASP, with no result, 3 runs: 69 to 10,953 s each on 16 vCPUs (AMD EPYC).", "r²SCAN+rVV10 elastic constants in VASP, with no result: 223 s on 16 vCPUs (Intel Xeon).", "HSE06 levels in VASP, 4 runs (98 to 102 atoms): 151 to 253 s each on 16 vCPUs (AMD EPYC, Intel Xeon).", "r²SCAN optical spectrum in VASP, 4 runs (98 to 102 atoms): 607 to 845 s each on 16 vCPUs (AMD EPYC).", "r²SCAN+rVV10 elastic constants in VASP, 5 runs (98 to 102 atoms): 884 to 1,270 s each on 16 vCPUs (AMD EPYC, Intel Xeon).", "r²SCAN response to a field in VASP (102 atoms): 8,286 s on 16 vCPUs (AMD EPYC)."]}